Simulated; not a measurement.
{"formula": "Ce3Sn7", "space_group": "Cmmm", "property": "relaxed structure and formation energy", "method": {"name": "r²SCAN", "program": "dft", "known_error": "On alloys and other crystals with few anions or none in our tests, it missed measured formation enthalpies by 0.05 eV per atom and volumes by 1.5% on average."}, "notes": ["A learned potential took the relaxation's first steps, and DFT finished it. No distortion of lower symmetry was looked for, except any that an order of spins or orbitals brings, so the crystal may be unstable against one.", "The hull is built from a list of measured and predicted phases of these elements, in the same method. Most of those were relaxed by a learned potential and then loosely by DFT, which in a few left the potential's cell as it was.", "The states at the Fermi level are averaged over about 0.1 eV.", "A label such as Ce1 counts that element's sites, in the structure's order.", "The formation energy is relative to fcc Ce and grey Sn.", "Our list of phases has no other structure of this formula, so none was compared.", "r²SCAN leaves the 4f electron of trivalent Ce at the Fermi level, which can make an insulator a metal. A partly filled 4f shell has several states in r²SCAN, and a calculation can end in one that is up to 0.1 eV per atom above the lowest. r²SCAN puts grey tin, the reference for Sn, about 0.1 eV per atom too far below white tin, the metal (against the real difference in Mehl et al., arXiv:2010.07168). So a metal's formation energy can be about 0.1 eV too high for each Sn atom, as our fit to measured intermetallics also finds, with a wide scatter. That changes its energy above the hull only where elemental Sn is a competing phase.", "r²SCAN can give a metal moments that are too large, or that the real one lacks, and can choose the wrong order.", "The moment on Ce is the spin alone, without the orbital moment, which opposes the spin and is usually larger."], "structure": {"cell": {"a": 4.554, "b": 26.01, "c": 4.639}, "sites": [["Ce", "2a", 0, 0, 0], ["Ce", "4i", 0, 0.183, 0], ["Sn", "2c", 0.5, 0, 0.5], ["Sn", "4i", 0, 0.4071, 0], ["Sn", "4j", 0, 0.0939, 0.5], ["Sn", "4j", 0, 0.2878, 0.5]], "relaxed_in": "r²SCAN", "before_relaxation": {"source": "a calculated one from the Materials Project", "space_group": "Cmmm", "cell": {"a": 4.577, "b": 25.96, "c": 4.642}, "sites": [["Ce", "2a", 0, 0, 0], ["Ce", "4i", 0, 0.1831, 0], ["Sn", "2c", 0.5, 0, 0.5], ["Sn", "4i", 0, 0.4067, 0], ["Sn", "4j", 0, 0.0943, 0.5], ["Sn", "4j", 0, 0.2881, 0.5]]}}, "values": {"formation_energy_eV_per_atom": -0.628, "energy_above_hull_meV_per_atom": 0, "cohesive_energy_eV_per_atom": 4.1, "band_gap_eV": 0.0, "states_at_fermi_level_per_eV_per_atom": 0.58, "unenhanced_sommerfeld_coefficient_mJ_per_K2_per_mol_of_atoms": 1.37, "density_g_per_cm3": 7.56, "volume_Å3_per_atom": 27.48, "magnetic_order": "antiferromagnetic", "kind_of_order_is_decided_in_this_method": true, "net_moment_μB_per_formula_unit": 0.0, "dimensions_of_bonding": 3, "is_polar": false, "nearest_neighbours_Å": {"Sn–Sn": 3.01, "Ce–Sn": 3.25}, "neighbours": {"Ce1": "12 Sn (4 at 3.25, 4 at 3.32 and 4 at 3.37 Å) [cuboctahedron]", "Ce2": "10 Sn at 3.27 to 3.58 Å", "Sn1": "4 Ce at 3.25 Å and 8 Sn (4 at 3.34 and 4 at 3.35 Å) [cuboctahedron]", "Sn2": "6 Sn (4 at 3.25 and 2 at 3.35 Å) and 4 Ce (2 at 3.27 and 2 at 3.32 Å)", "Sn3": "6 Sn (4 at 3.25 and 2 at 3.34 Å) and 4 Ce (2 at 3.28 and 2 at 3.37 Å)", "Sn4": "2 Sn at 3.01 Å (98° apart) and 6 Ce (4 at 3.34 and 2 at 3.58 Å)"}, "lowest_mixture_of_other_formulas": [{"formula": "Ce2Sn5", "space_group": "Cmmm", "share_of_atoms": 0.7, "formation_energy_eV_per_atom": -0.603, "structure_is_from": "the Materials Project"}, {"formula": "CeSn2", "space_group": "Cmmm", "share_of_atoms": 0.3, "formation_energy_eV_per_atom": -0.664, "structure_is_by_analogy": true}], "energy_above_that_mixture_meV_per_atom": -6}, "measured": ["Measured: Sommerfeld coefficient 30.9 mJ/(K²·mol of atoms) (Ce3Sn7 type, low-temperature value, magnetically ordered state).", "Measured: band gap 0 eV (Ce3Sn7 type, a metal, no gap)."], "notes_on_the_results": {"notes": ["The relaxed crystal is itself among the listed phases, one from the Materials Project, and the Materials Project or the COD lists a sample in its space group.", "Its bands and formation energy have no values with spin–orbit coupling, since the run with it ended with other moments than the run without, which may or may not be the coupling's doing. Those runs have no gap, with the coupling or without it."]}, "run_times": {"relaxation_and_ground_state": ["r²SCAN single point, 2 runs (10 atoms): 82 s (40 k-points, spin-polarised) and 3.7 min (243 k-points, light settings) on 4 vCPUs (AMD EPYC).", "r²SCAN single point, 25 runs (spin-polarised): from 54 s (10 atoms, 243 k-points, light settings) to 16 min (20 atoms, 180 k-points) on 16 vCPUs (AMD EPYC), summing to 86 min.", "r²SCAN relaxation, 6 runs (spin-polarised): from 2.8 min (10 atoms, 160 k-points, 6 steps) to 13 min (20 atoms, 180 k-points, 3 steps) on 16 vCPUs (AMD EPYC), summing to 41 min.", "r²SCAN relaxation, 3 runs (20 atoms, spin-polarised, 4 steps): from 7.4 min (72 k-points) to 17 min (180 k-points) on 32 vCPUs (AMD EPYC), summing to 32 min.", "r²SCAN single point with band energies, 3 runs (20 atoms, 180 k-points, bands at 117 k-points, spin-polarised): 5.7 to 7.9 min each on 16 vCPUs (AMD EPYC), summing to 20 min.", "r²SCAN single point with band energies (20 atoms, 180 k-points, bands at 117 k-points, spin-polarised): 8.4 min on 32 vCPUs (AMD EPYC).", "r²SCAN single point with density of states (20 atoms, 48 k-points, 384-point k-mesh for the density of states, spin-polarised): 2.8 min on 16 vCPUs (AMD EPYC).", "r²SCAN+SOC single point with density of states, with its SCF unconverged (20 atoms, 48 k-points, 384-point k-mesh for the density of states): 38 min on 16 vCPUs (AMD EPYC).", "r²SCAN+SOC single point with density of states (20 atoms, 48 k-points, 384-point k-mesh for the density of states): 51 min on 32 vCPUs (AMD EPYC).", "Together these used 99 vCPU-hours."]}}